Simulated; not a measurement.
{"formula": "CuAg5", "space_group": "P4/mmm", "property": "relaxed structure and formation energy", "method": {"name": "r²SCAN", "program": "dft", "known_error": "On alloys and other crystals with few anions or none in our tests, it missed measured formation enthalpies by 0.05 eV per atom and volumes by 1.5% on average. Its competing phases and elements may have used any of our builds. Put on one zero, their energies agreed within 0.13 meV per atom in nine of ten, but about one magnetic run in fifty ended in another state."}, "notes": ["A learned potential took the relaxation's first steps, and DFT finished it. No distortion of lower symmetry was looked for, except any that an order of spins or orbitals brings, so the crystal may be unstable against one.", "The hull is built from a list of measured and predicted phases of these elements, in the same method. Most of those were relaxed by a learned potential and then loosely by DFT, which in a few left the potential's cell as it was.", "In our tests the cohesive energies of 22 transition metals missed by 0.4 eV per atom on average, and a compound carries its elements' errors in proportion.", "The states at the Fermi level are averaged over about 0.1 eV.", "A label such as Ag1 counts that element's sites, in the structure's order.", "The formation energy is relative to fcc Cu and fcc Ag.", "Our list of phases has no other structure of this formula, so none was compared."], "values": {"formation_energy_eV_per_atom": 0.044, "energy_above_hull_meV_per_atom": 44, "cohesive_energy_eV_per_atom": 3.0, "band_gap_eV": 0.0, "states_at_fermi_level_per_eV_per_atom": 0.26, "unenhanced_sommerfeld_coefficient_mJ_per_K2_per_mol_of_atoms": 0.62, "density_g_per_cm3": 10.22, "volume_Å3_per_atom": 16.32, "magnetic_order": "none", "dimensions_of_bonding": 3, "is_polar": false, "nearest_neighbours_Å": {"Cu–Ag": 2.69, "Ag–Ag": 2.87}, "neighbours": {"Cu": "8 Ag at 2.69 Å and 4 Cu at 2.87 Å [cuboctahedron]", "Ag1": "12 Ag (4 at 2.87 and 8 at 2.91 Å) [cuboctahedron]", "Ag2": "12 Ag (4 at 2.87, 4 at 2.91 and 4 at 2.92 Å) [cuboctahedron]", "Ag3": "4 Cu at 2.69 Å and 8 Ag (4 at 2.87 and 4 at 2.92 Å) [cuboctahedron]"}, "lowest_mixture_of_other_formulas": [{"formula": "Ag", "share_of_atoms": 0.833}, {"formula": "Cu", "share_of_atoms": 0.167}], "energy_above_that_mixture_meV_per_atom": 44}, "structure": {"cell": {"a": 2.873, "c": 11.868}, "sites": [["Cu", "1a", 0, 0, 0], ["Ag", "1d", 0.5, 0.5, 0.5], ["Ag", "2g", 0, 0, 0.3243], ["Ag", "2h", 0.5, 0.5, 0.1481]], "relaxed_in": "r²SCAN", "before_relaxation": {"source": "a calculated one from the Open Quantum Materials Database", "space_group": "P4/mmm", "cell": {"a": 2.893, "c": 12.088}, "sites": [["Cu", "1a", 0, 0, 0], ["Ag", "1d", 0.5, 0.5, 0.5], ["Ag", "2g", 0, 0, 0.3246], ["Ag", "2h", 0.5, 0.5, 0.1488]]}}, "notes_on_the_results": {"notes": ["The relaxed crystal is itself among the listed phases, one from OQMD.", "No lower state came from starting with parallel spins."]}, "run_times": {"relaxation_and_ground_state": ["The learned potential PET-MAD, first guess at the structure, which DFT may not use (6 atoms): 12 s on 4 vCPUs (AMD EPYC).", "r²SCAN single point, 5 runs (6 atoms): from 5 s (324 k-points, light settings) to 15 s (324 k-points, spin-polarised, light settings) on 4 vCPUs (Intel Xeon), summing to 50 s.", "r²SCAN relaxation, 2 runs (6 atoms, 8 steps): 11 s (392 k-points) and 35 s (864 k-points) on 4 vCPUs.", "r²SCAN single point with band energies (6 atoms, 484 k-points, bands at 207 k-points): 13 s on 4 vCPUs (AMD EPYC 9R45).", "Together these used 8.1 vCPU-minutes."]}}